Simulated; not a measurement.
{"formula": "CdCr2Se4", "space_group": "Fd-3m", "property": "the elastic constants, and the bulk, shear and Young's moduli, in a hybrid", "method": {"name": "small strains in a hybrid, starting from the crystal as relaxed in HSEsol", "program": "dft", "run_in": "HSEsol", "as_run": ["The DFT code strained the relaxed crystal in HSEsol. Its stresses aren't corrected for its coarse k-mesh, since r²SCAN may not hold this insulator's state."], "in_general": "The crystal is strained slightly along each independent direction, in the hybrid that relaxed it and its own magnetic order. Each cell's atoms are relaxed on a coarse k-mesh, and r²SCAN's change of stress on a fine one corrects for that, except in a magnetic or correlated insulator, or where a strain nearly closes r²SCAN's gap. The moduli are Hill's means at 0 K. The DFT code relaxes the crystal and each strained cell's atoms, and gives the stresses. Our own scripts combine them and fit the constants."}, "caution": "Some of these results are doubtful; see the notes after them.", "values": {"bulk_modulus_in_GPa": 79, "shear_modulus_in_GPa": 30, "Young's_modulus_in_GPa": 81}, "structure": {"origin_choice": 2, "cell": {"a": 10.693}, "sites": [["Cd", "8a", 0.125, 0.125, 0.125], ["Cr", "16d", 0.5, 0.5, 0.5], ["Se", "32e", 0.2648, 0.2648, 0.2648]], "relaxed_in": "HSEsol", "starting_structure": "a measured one from the Crystallography Open Database"}, "notes_on_the_results": {"notes": ["The DFT code strained the relaxed crystal in HSEsol. Its stresses aren't corrected for its coarse k-mesh, since r²SCAN may not hold this insulator's state.", "Elastic constants in GPa (atoms relaxed under strains of about 1%): C₁₁ = 106, C₁₂ = 65.5, C₄₄ = 39.7.", "A polycrystal, by Hill's mean: bulk modulus 79.0 GPa, shear modulus 30.3 GPa, Young's modulus 80.6 GPa, Poisson's ratio 0.33."]}, "run_times": {"this_calculation": ["HSEsol relaxation in a fixed cell for the elastic constants, 3 runs (14 atoms, 3×3×3 k-mesh, spin-polarised): from 3.4 min (3 steps) to 15 min (5 steps) on 16 vCPUs (Intel Xeon), summing to 29 min."]}}